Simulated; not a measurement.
{"material": "amorphous Si₄₄Ge₁₉Te₃₇", "family": "selector and phase-change alloys", "design": {"base": "Si", "second": "Te", "second_percent": 37, "third": "Ge", "third_percent": 19, "fourth": null, "fourth_percent": 0}, "nominal_atomic_percent": {"Ge": 19.0, "Si": 44.0, "Te": 37.0}, "method": "One cell of this glass, which learned potentials quenched from the melt and DFT then relaxed. One cell's values scatter about the glass's. The melts were cooled under a load, which was chosen to bring six trial glasses near their measured densities. So fast a quench leaves more disorder than a real glass has, and the composition may really crystallise or unmix. VASP then calculated the cells in r²SCAN+rVV10 at one k-point, without spin. A learned potential proposes how the ions follow a strain or a field, and directions in which it slides are pinned. That can leave one cell's modulus a fifth too high. The moduli are Voigt's averages, an upper bound. Neighbours are counted within 0.4 Å of the sum of their covalent radii but not across four-membered rings, and their means are over the atoms. The mean bond length averages each kind of bond's median. The formation energy is from the elements' crystals and molecules, with no correction. The electrons' responses are plain r²SCAN's. The spectrum is of independent electrons on a finer mesh, with the empty bands raised by HSE06's shift. Tauc's line is fitted where α is 100,000 to 400,000 per cm. The index is at 1550 nm, from that spectrum alone. The index leaves out the defects' absorption, below the Tauc gap or under 0.25 eV in r²SCAN. A nearly gapless cell's index can be a fifth from the others'.", "check_against_measurements": {"summary": "Against measurements on chalcogenide films and glasses, this method's mean error, and its root-mean-square error in a change, were: density 3% low and 4% (32 cases, and 1 with no value); Young's modulus 14% low and 20% (32 cases); index 7% high and 11% (18 cases); dielectric constant κ 4% high and 24% (8 cases, and 2 with no value); Tauc gap 22% low and 29% (27 cases). Over amorphous materials of all sorts, they were 1% high and 2% for 50 bond lengths, and 1% high and 13% for 53 coordination numbers. Between like materials the Tauc gap did no better than predicting no change. There were too few cases to judge dielectric constant κ. No formation energy or thermal conductivity was compared.", "properties": {"density": {"bar": "met", "least_change_taken_as_resolved": "10%"}, "Young's modulus": {"bar": "missed, with an error in a change of 20%, against a bar of 13% and 44% for predicting no change", "least_change_taken_as_resolved": "22%"}, "refractive index": {"bar": "missed, with an error in a change of 11%, against a bar of 3.5% and 22% for predicting no change", "least_change_taken_as_resolved": "13%"}, "mean bond length": {"bar": "missed, with an error in a change of 2.7% among films, against a bar of 2% and 22% for predicting no change", "least_change_taken_as_resolved": "4%"}, "mean coordination number": {"bar": "missed, with an error in a change of 13% (15% among films), against a bar of 10% and 69% for predicting no change", "least_change_taken_as_resolved": "17%"}}, "failed": {"Tauc gap, between like materials": "an error in a change of 29%, against a bar of 9% and 24% for predicting no change"}}, "atoms_in_the_cell": {"Ge": 19, "Si": 44, "Te": 37}, "density_g_per_cm3": 4.121, "youngs_modulus_gpa": 30.501, "mean_coordination": 3.24, "mean_bond_length_angstrom": 2.487, "formation_energy_ev_per_atom": 0.112, "bulk_modulus_gpa": 20.538, "shear_modulus_gpa": 12.176, "failures": [], "structure_from_the_learned_potential": {"cubic_cell_side_angstrom": 14.314, "positions_angstrom": {"Ge": [[0.847, 0.747, 8.135], [9.884, 10.198, 10.888], [3.11, 2.062, 3.445], [11.121, 0.891, 13.427], [13.812, 1.896, 4.263], [4.2, 0.621, 6.794], [0.525, 12.958, 2.766], [13.316, 2.256, 1.739], [1.813, 0.031, 10.28], [6.713, 2.691, 5.51], [12.963, 12.416, 12.043], [6.194, 11.39, 6.835], [0.606, 1.373, 12.028], [13.09, 5.913, 13.6], [6.021, 8.347, 3.315], [4.475, 5.869, 0.706], [0.862, 1.452, 0.24], [3.814, 13.811, 0.875], [1.388, 0.412, 4.172]], "Si": [[10.179, 3.064, 3.936], [3.431, 9.407, 11.649], [11.007, 13.581, 4.288], [6.774, 7.559, 12.643], [8.965, 8.212, 11.959], [0.942, 4.552, 9.098], [1.404, 13.497, 0.668], [10.598, 11.184, 7.352], [12.683, 0.496, 11.659], [4.064, 0.346, 11.119], [5.02, 13.087, 8.059], [7.572, 12.935, 5.59], [2.298, 11.747, 6.435], [11.203, 8.599, 9.658], [11.769, 0.443, 1.368], [12.915, 0.039, 7.817], [12.065, 4.156, 0.76], [0.541, 11.882, 13.535], [5.078, 1.208, 4.644], [10.01, 0.902, 2.88], [10.558, 10.328, 0.259], [6.406, 13.791, 3.749], [12.461, 12.807, 2.535], [9.687, 11.915, 5.265], [1.527, 2.935, 7.582], [12.37, 10.557, 1.681], [4.086, 13.013, 12.891], [0.357, 3.656, 5.652], [13.178, 5.399, 6.345], [10.725, 11.645, 12.608], [13.638, 11.3, 10.022], [1.554, 12.019, 10.155], [3.849, 2.662, 8.037], [2.424, 11.452, 12.205], [5.192, 9.274, 13.129], [3.216, 11.639, 8.581], [0.206, 10.129, 0.729], [12.184, 0.797, 5.68], [4.29, 11.0, 5.329], [4.01, 2.627, 10.493], [12.777, 12.012, 7.938], [2.065, 14.051, 6.345], [9.507, 9.989, 3.877], [1.477, 8.2, 0.092]], "Te": [[11.347, 5.117, 2.973], [8.733, 11.573, 9.026], [14.21, 10.863, 6.151], [3.926, 8.664, 0.985], [7.66, 0.663, 1.896], [1.986, 7.387, 12.077], [5.15, 5.746, 3.294], [8.048, 4.335, 4.012], [4.933, 11.878, 2.939], [0.389, 6.337, 1.345], [2.269, 4.47, 4.213], [10.986, 2.942, 6.329], [13.586, 8.788, 10.416], [10.555, 7.847, 13.957], [8.009, 8.433, 5.129], [12.85, 4.994, 8.91], [9.181, 13.629, 12.742], [11.326, 0.943, 9.572], [3.31, 2.387, 0.778], [5.576, 4.307, 7.229], [0.781, 7.122, 6.402], [9.85, 6.555, 10.29], [5.802, 6.332, 10.598], [11.816, 8.95, 3.529], [8.526, 10.82, 1.668], [10.081, 3.245, 13.726], [2.467, 6.47, 8.515], [3.975, 8.548, 5.067], [6.243, 14.228, 9.934], [1.736, 3.755, 11.437], [1.443, 10.537, 2.915], [11.079, 8.712, 7.158], [5.876, 3.787, 11.709], [8.214, 0.817, 6.726], [6.233, 11.578, 13.069], [7.135, 6.184, 0.352], [4.474, 9.542, 9.343]]}}, "structure_relaxed_by_dft": {"cubic_cell_side_angstrom": 14.352, "positions_angstrom": {"Ge": [[0.824, 0.781, 8.149], [9.862, 10.219, 10.925], [3.172, 1.971, 3.531], [11.147, 0.881, 13.508], [13.865, 1.928, 4.299], [4.204, 0.625, 6.848], [0.482, 12.98, 2.837], [13.408, 2.214, 1.783], [1.801, 0.012, 10.273], [6.752, 2.724, 5.582], [12.97, 12.434, 12.053], [6.165, 11.448, 6.772], [0.584, 1.335, 12.034], [13.325, 5.739, 13.756], [6.171, 8.44, 3.173], [4.462, 5.847, 0.857], [0.889, 1.431, 0.196], [3.599, 13.635, 0.755], [1.382, 0.402, 4.214]], "Si": [[10.241, 3.069, 4.026], [3.372, 9.387, 11.64], [11.038, 13.606, 4.33], [6.767, 7.573, 12.652], [8.949, 8.235, 11.997], [0.873, 4.583, 9.105], [1.207, 13.477, 0.656], [10.606, 11.219, 7.388], [12.692, 0.475, 11.719], [4.034, 0.356, 11.12], [5.035, 13.118, 8.1], [7.597, 12.973, 5.548], [2.265, 11.782, 6.49], [11.228, 8.634, 9.716], [11.832, 0.411, 1.396], [12.954, 0.022, 7.834], [12.175, 4.094, 0.859], [0.483, 11.844, 13.524], [5.145, 1.217, 4.725], [10.086, 0.934, 2.935], [10.617, 10.376, 0.255], [6.467, 13.912, 3.725], [12.474, 12.807, 2.576], [9.722, 11.952, 5.3], [1.495, 2.977, 7.583], [12.434, 10.583, 1.672], [4.095, 12.978, 12.825], [0.376, 3.717, 5.631], [13.348, 5.57, 6.26], [10.727, 11.673, 12.641], [13.644, 11.34, 10.01], [1.533, 12.035, 10.157], [3.811, 2.69, 8.062], [2.397, 11.44, 12.21], [5.163, 9.257, 13.092], [3.224, 11.674, 8.616], [0.209, 10.121, 0.72], [12.251, 0.774, 5.689], [4.244, 11.129, 5.317], [3.935, 2.655, 10.534], [12.784, 12.054, 7.938], [2.057, 14.08, 6.39], [9.564, 10.073, 3.89], [1.51, 8.206, 0.107]], "Te": [[11.457, 5.097, 3.048], [8.741, 11.644, 9.085], [14.216, 10.932, 6.118], [3.963, 8.668, 0.964], [7.75, 0.749, 1.885], [1.933, 7.358, 12.133], [5.219, 5.897, 3.432], [8.107, 4.34, 4.06], [4.796, 12.157, 2.844], [0.493, 6.329, 1.447], [2.348, 4.391, 4.172], [11.102, 2.919, 6.394], [13.636, 8.847, 10.405], [10.53, 7.91, 14.002], [8.03, 8.519, 5.104], [12.844, 5.159, 8.796], [9.203, 13.688, 12.752], [11.366, 0.937, 9.617], [3.506, 2.027, 0.85], [5.54, 4.336, 7.263], [0.935, 7.213, 6.489], [9.901, 6.565, 10.366], [5.881, 6.302, 10.604], [11.853, 8.992, 3.53], [8.661, 11.052, 1.703], [10.146, 3.246, 13.879], [2.529, 6.427, 8.689], [4.011, 8.685, 4.807], [6.236, 14.336, 9.95], [1.617, 3.747, 11.449], [1.561, 10.61, 2.826], [11.086, 8.73, 7.212], [5.697, 3.847, 11.876], [8.261, 0.808, 6.692], [6.225, 11.555, 13.02], [7.109, 6.171, 0.312], [4.367, 9.5, 9.305]]}}, "run_times": ["melt and quench on a learned NEP in LAMMPS, and an anneal on PET-MAD-S 1.6, 6 runs (100 atoms): 935 to 1,302 s each on 4 vCPUs (AMD EPYC, Intel Xeon).", "r²SCAN+rVV10 relaxation in VASP, 6 runs (100 atoms): 281 to 980 s each on 16 vCPUs (AMD EPYC, Intel Xeon).", "r²SCAN response to a field in VASP, 4 runs (100 atoms): 1,963 to 2,495 s each on 16 vCPUs (AMD EPYC).", "r²SCAN+rVV10 force constants in VASP, 4 runs (100 atoms): 357 to 647 s each on 16 vCPUs (AMD EPYC, Intel Xeon).", "r²SCAN+rVV10 elastic constants in VASP, 6 runs (100 atoms): 648 to 1,230 s each on 16 vCPUs (AMD EPYC, Intel Xeon).", "HSE06 levels in VASP, 4 runs (100 atoms): 138 to 201 s each on 16 vCPUs (AMD EPYC, Intel Xeon).", "r²SCAN optical spectrum in VASP, 4 runs (100 atoms): 368 to 525 s each on 16 vCPUs (AMD EPYC, Intel Xeon)."]}